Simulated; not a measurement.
{"formula": "Y5NiPb3", "space_group": "P6_3/mcm", "property": "optical response and colour of a metal", "method": {"name": "r²SCAN", "program": "dft", "known_error": "In our tests on 21 metals, its reflectance near 633 nm missed the measured one by 4 percentage points in the median, but by 19 to 28 in copper, TiN and AuAl₂, and in an earlier test by 38 in VN."}, "notes": ["The spectrum is that of independent particles, without local fields or spin–orbit coupling. The free electrons' damping isn't calculated, but taken as 0.1 eV. The transitions between bands are smeared by 0.1 eV, and their lifetimes, which would smooth peaks and dips, are left out.", "A reflectance is a flat surface's at normal incidence, and the colour is that of its mirror reflection in daylight. They and ε are means over polarisations. The film is free-standing and has that mean ε, and the sunlight is AM1.5G. The sphere is far smaller than the wavelength, and a value for a range is a mean over photon energy. The dip is the lowest clear local minimum from 390 to 750 nm, and its place is only rough.", "The lowest plasmon is taken as the first energy at which ε₁ rises through zero with an ε₂ under 2, or under 5 if that zero is sharp. The strongest peak of energy loss can lie far higher. Over 8 eV ε₁ often grazes zero, so the plasmon can be many eV wide, and another zero could have counted. Its energy hasn't been tested against measurement."], "values": {"unscreened_plasma_energy_of_free_electrons_eV": 2.11, "least_unscreened_plasma_energy_over_polarisations_eV": 1.63, "polarisation_of_plasmon_and_onset": "along c", "lowest_plasmon_eV": 13.44, "interband_onset_eV": null, "reflectance_percent": {"450 nm": 51, "550 nm": 46, "633 nm": 47, "650 nm": 48}, "permittivity_at_633_nm": {"ε1": 3.2, "ε2": 16}, "dip_in_reflectance": {"wavelength_nm": 580, "reflectance_percent": 44}, "interband_ε2": {"0.5 eV": 49, "0.75 eV": 37, "1 eV": 22, "1.25 eV": 19, "1.5 eV": 18, "2 eV": 15, "3 eV": 11, "5 eV": 9.7}, "colour_CIELAB": {"L*": 74, "a*": 0, "b*": -4, "C*": 4}, "sunlight_absorbed_by_an_opaque_piece_percent": 49, "daylight_through_a_10_nm_film_percent": 27, "width_of_hyperbolic_range_eV": 0.0, "absorption_of_a_small_sphere_in_water_um2_per_um3": {"400 to 700 nm": 16, "700 to 1350 nm": 6.2}, "mean_interband_ε2_from_800_to_2500_nm": 27}, "structure": {"cell": {"a": 9.118, "c": 6.756}, "sites": [["Y", "4d", "1/3", "2/3", 0], ["Y", "6g", 0.2377, 0, 0.25], ["Ni", "2b", 0, 0, 0], ["Pb", "6g", 0.6002, 0, 0.25]], "relaxed_in": "r²SCAN", "starting_structure": "a calculated one from the Materials Cloud three-dimensional crystals database, as copied in the data set Massive Atomic Diversity"}, "ground_state": {"method": "r²SCAN", "program": "dft", "energy_above_hull_meV_per_atom": 20, "magnetic_order": "none"}, "notes_on_the_results": {"notes": ["The free electrons' plasma energy is 2.11 eV (1.6 across c and 2.8 along c). The plasmon is given for light polarised along c, where the crystal conducts best. That polarisation's ε₁ first rises through zero at 0.86 eV, but with an ε₂ of 19 that is too damped to count as a plasmon. The lowest zero that is sharp, or has little loss, is the plasmon at 13.44 eV.", "For light polarised along c, the ε₂ of the transitions between bands is already over 1 at 0.3 eV, the lowest energy that is looked at, so no onset is given. A clear window, in which it stays under 1 just above the plasmon, is looked for only where the plasmon lies under 5 eV.", "The absorption of a small sphere of it in water has no strong, clear peak between 0.5 and 5 eV, but rises to 55 μm² per μm³ by 5 eV. The sphere's plasmon needs ε₁ near −3.5 and a small ε₂.", "From 3.95 eV to 4.42 eV, ε₁ is negative for one polarisation and positive for another, and that is the widest of several such stretches. But to count as hyperbolic it has to be larger in size than ε₂ in both, and no such range is 0.05 eV wide. Within that stretch it comes nearest at 4.09 eV, where ε is 0.79 + 10i across c and −0.81 + 10i along c."]}, "run_times": {"this_property": ["r²SCAN single point with independent-particle optics (18 atoms, 175 k-points, 310 bands, k·p interpolation between the k-points): 3.3 min on 4 vCPUs (AMD EPYC)."]}}